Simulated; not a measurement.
{"formula": "Sc2HfZr3N6", "space_group": "C2/m", "property": "orbital make-up of the electronic states", "method": {"name": "r²SCAN, with Löwdin's projections of the states", "program": "our DFT code", "known_error": "In our tests on 61 crystals, our DFT code and VASP agreed within 0.05 eV on a centre and 1 point on a share nine times in ten, but another choice of orbitals often changes a share by 10 to 60% of itself, and typically moves a centre by 0.1 eV, or by 0.3 for an early metal's d and 0.7 for a metal's p."}, "notes": ["Our DFT code projects the states on free atoms' orbitals, made orthogonal by Löwdin's method, and our own script averages over energy, so counts and shares are approximate.", "A shell's centre is the mean energy of the middle 80% of its filled states, over all its element's atoms, and its marks are the means around their 10% and 90% points. Its count includes its share of the bonds, so a formally empty shell has one too.", "What a shell has below the lowest energy that is counted, as in the 2s bands of N, O and F, is left out, so its count can be short.", "Energies are from the Fermi level, and states are counted down to −12 eV. A shell may have gaps between its marks, so its centre is a mean and needn't be a level. Weight in a distant band can pull a mark far out, and the centre too.", "Densities of states are of both spins, and are converged to about 5%, except beside narrow peaks and in dips. Those at the Fermi level are averaged over about 0.1 eV, so beside a steep edge they take in its tail.", "The rest of the states lies in shells that aren't named, such as most elements' outer s, or in no orbital, as between the atoms. Most metals' empty p shells aren't projected on, so their neighbours' counts and shares take in part of that weight.", "The d shell of Sc is wide enough to take in part of the neighbours' states, so its weight in the filled states and at the Fermi level can be too high.", "These states are calculated without spin–orbit coupling, which would split Hf 5d."], "values": {"filled_shells": {"Sc 3d": {"electrons_per_atom": 1.5, "centre_eV": -4.17, "lower_mark_eV": -6.3, "upper_mark_eV": -0.7}, "Hf 5d": {"electrons_per_atom": 2.3, "centre_eV": -4.71, "lower_mark_eV": -6.6, "upper_mark_eV": -0.8}, "Zr 4d": {"electrons_per_atom": 2.4, "centre_eV": -4.28, "lower_mark_eV": -6.6, "upper_mark_eV": -0.5}, "N 2p": {"electrons_per_atom": 4.2, "centre_eV": -5.02, "lower_mark_eV": -6.5, "upper_mark_eV": -3.6}}, "states_at_the_fermi_level_per_eV_per_atom": 0.26, "mean_states_per_eV_per_atom_in_ranges_from_the_fermi_level": {"−1.5 to 0 eV": 0.18, "−0.3 to 0 eV": 0.24, "0 to 0.3 eV": 0.28, "0 to 1.5 eV": 0.34}, "shares_at_the_fermi_level_percent": {"Zr 4d": 52, "N 2p": 18, "Sc 3d": 16, "Hf 5d": 10, "the rest": 3}, "states_at_the_fermi_level_per_eV_per_atom_of_its_element": {"Sc 3d": 0.26, "Hf 5d": 0.32, "Zr 4d": 0.55, "N 2p": 0.094}}, "structure": {"cell": {"a": 5.557, "b": 9.627, "c": 5.578, "beta": 109.36}, "sites": [["Sc", "4g", 0, 0.3331, 0], ["Hf", "2a", 0, 0, 0], ["Zr", "2d", 0, 0.5, 0.5], ["Zr", "4h", 0, 0.1691, 0.5], ["N", "4i", 0.2487, 0, 0.7532], ["N", "8j", 0.2468, 0.1657, 0.2441]], "relaxed_in": "r²SCAN", "starting_structure": "a calculated one from the Alexandria database"}, "ground_state": {"method": "r²SCAN", "program": "our DFT code", "energy_above_hull_meV_per_atom": 10, "magnetic_order": "none"}, "notes_on_the_results": {"notes": ["Within 1.5 eV of the Fermi level the density of states, per eV and atom and averaged over about 0.1 eV, is highest (0.40) at +1.15 eV. Within 1.5 eV of the Fermi level it is lowest (0.10) at the lower end of that range."]}, "run_times": {"this_property": ["Our DFT code, r²SCAN single point with density of states (12 atoms, 448 k-points, 2,548-point k-mesh for the density of states): 42 s on 16 vCPUs (AMD EPYC)."]}}